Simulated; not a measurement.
{"formula": "Fr2PaF6", "space_group": "P-3m1", "property": "Bader charges", "method": {"name": "r²SCAN, with Bader's analysis of the density", "program": "our DFT code", "known_error": "In our tests on over 100 crystals, our DFT code's and VASP's mean charges of an element differed by 0.01 e in the median, and by about 0.3 e at most, in perchlorates, where our DFT code's match a calculation with all the electrons."}, "notes": ["A Bader charge is not an oxidation state: in a salt it's usually smaller, and in an alloy it also counts how the atoms share the space.", "Our own script averages the atoms' charges, and gives any maximum of the density on a bond between two like atoms of a non-metal or metalloid to those atoms.", "The values leave out spin–orbit coupling.", "The remaining notes are on the crystal's structure and ground state.", "Nearly all the compounds of Fr from which the hull is built are copies of like elements' compounds, so a missing competing phase is likelier than usual.", "Few compounds of Pa have been made, so a missing competing phase is likelier than usual.", "A partly filled 5f shell has several states in r²SCAN, and a calculation can end in one that is up to 0.1 eV per atom above the lowest, with another gap and another ranking of the magnetic orders.", "r²SCAN puts the filled 5f levels of protactinium too high and the empty ones too low, so the real gap may be much wider than r²SCAN's, as it was by 1.5 to 2 eV in our tests of three dioxides.", "With spin–orbit coupling a gap in r²SCAN is usually too narrow, so it needn't be nearer the real one than the gap without.", "r²SCAN can choose the wrong magnetic order, or give one to a crystal that really has none."], "caution": "The crystal's structure or ground state is in some doubt; see the notes after the results.", "structure": {"cell": {"a": 6.778, "c": 5.035}, "sites": [["Fr", "2d", "1/3", "2/3", 0.2981], ["Pa", "1a", 0, 0, 0], ["F", "6i", 0.1584, 0.8416, 0.7669]], "relaxed_in": "r²SCAN", "starting_structure": "a guess, made by putting other elements into another crystal's structure, with its cell estimated from like compounds, by learned potentials and a fit to DFT's volumes"}, "values": {"mean_charges_e": {"Fr": 0.95, "Pa": 2.85, "F": -0.79}, "mean_basin_volumes_Å3": {"Fr": 39.1, "Pa": 17.9, "F": 17.4}}, "ground_state": {"method": "r²SCAN", "program": "our DFT code", "energy_above_hull_meV_per_atom": 0, "magnetic_order": "ferromagnetic", "kind_of_order_is_decided_in_this_method": false}, "notes_on_the_results": {"notes": ["The remaining notes are on the crystal's structure and ground state.", "The ground state's moments on protactinium are the spins alone, without the orbital moments that spin–orbit coupling brings. The real moments on protactinium, and their order, may be quite different, or they may vanish.", "The magnetic order is undecided, since the lowest states are too close to rank with confidence.", "The gap depends on the order: in r²SCAN and on the same k-points, another state, with opposed spins and no net moment, has a gap that is 0.06 eV wider."]}, "run_times": {"this_property": ["Our DFT code, r²SCAN single point with Bader charges (9 atoms, 288 k-points, spin-polarised): 52 s on 4 vCPUs (Intel Xeon)."]}}